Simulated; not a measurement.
{"formula": "YbIn", "space_group": "Pm-3m", "property": "shifts of the vibrations at Γ with pressure", "method": {"name": "harmonic modes at Γ, from force constants by perturbation theory in r²SCAN, in cells with 2% less and more volume, with the shape and atoms relaxed", "program": "The DFT code, with our own scripts for the modes and their slopes", "known_error": "In our only test on a metal, Sb, the slope was nearly twice the measured one, while in 14 insulators without moments, half of 62 measured slopes, all under 10 cm⁻¹ per GPa, were met within 0.4."}, "notes": ["A Grüneisen parameter is −d ln ν/d ln V, and a slope is that times the frequency over the bulk modulus, both at zero pressure and 0 K.", "In our tests, two codes' Grüneisen parameters differed by up to 0.15 for lines above 170 cm⁻¹, and mostly by up to 0.4 for those from 90 to 150, and none under 90 was compared. For a line near 90 cm⁻¹ that pressure softens fast, they were −5.9 and −4.4.", "In our tests on 20 non-magnetic metals in r²SCAN, 1.5 times the k-points along each axis changed the highest line's Grüneisen parameter by 3% or less in 18, and by 10 and 14% in the other two.", "The k-points can move a metal's low modes far: in our tests a denser mesh raised one by half in one metal, and made a large imaginary one real in another.", "The values leave out spin–orbit coupling.", "The remaining notes are on the crystal's structure and ground state.", "r²SCAN binds trivalent Yb too weakly, by about 0.6 eV for each Yb atom beyond its usual error, and divalent YbCl₂ by 0.4, in our tests against measurement. It also puts Yb's filled 4f levels too high, which narrows the gap of a compound of divalent Yb or closes it."], "caution": "Some of these results are doubtful; see the notes after them.", "values": {"highest_mode_slope_cm-1_per_GPa": 4.1, "highest_mode_gruneisen_parameter": 1.7, "least_gruneisen_parameter_of_modes_from_50_cm-1": 1.7, "modes": [{"frequency_cm-1": 111, "symmetry": "T1u", "allowed_in": "infrared", "gruneisen_parameter": 1.7, "slope_cm-1_per_GPa": 4.1, "kinetic_energy_and_motion": "In 60%, Yb 40%"}], "bulk_modulus_GPa": 47}, "structure": {"cell": {"a": 3.772}, "sites": [["Yb", "1a", 0, 0, 0], ["In", "1b", 0.5, 0.5, 0.5]], "relaxed_in": "r²SCAN", "starting_structure": "a measured one from the Crystallography Open Database"}, "ground_state": {"method": "r²SCAN", "program": "dft", "energy_above_hull_meV_per_atom": 0, "magnetic_order": "none"}, "notes_on_the_results": {"notes": ["If it's really a metal, free electrons largely hide the infrared lines.", "A separate calculation of its harmonic spectrum, by frozen waves, found no imaginary mode at its own wavevectors.", "The remaining notes are on the crystal's structure and ground state.", "One compound that might be among its lowest competing phases, Yb₂₈In₁₁ (structure by analogy, space group Imm2, with 39 atoms in its primitive cell), went uncalculated, so the energy above the hull may be too low.", "Spin–orbit coupling takes the ground state's density of states at the Fermi level from 0.77 to 1.99 per eV per atom. So large a change may come from a sharp peak, and is then unreliable."]}, "run_times": {"this_property": ["r²SCAN relaxation in a fixed cell, 3 runs (2 atoms, 4,000 k-points, 1 step): 15 s each on 4 vCPUs (Intel Xeon), summing to 45 s.", "r²SCAN DFPT Γ-point phonons with their ground state, 3 runs (2 atoms, 3,456 k-points): 25 to 58 s each on 16 vCPUs, summing to 2.3 min.", "Together these used 40 vCPU-minutes."]}}